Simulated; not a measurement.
{"formula": "Ti4Ni2O", "space_group": "Fd-3m", "property": "relaxed structure and ground state", "method": {"name": "HSEsol", "program": "dft", "in_general": "The crystal is relaxed with density functional theory in a plane-wave PAW code, using HSEsol, a hybrid of PBEsol with a quarter of exact exchange at short range, with spin. DFT starts from a learned potential's guess (PET-MAD or PET-OMat) where that lies near the starting structure, and from the starting structure too where the guess goes far. A few collinear magnetic orders are tried wherever a moment survives, and the relaxation keeps the starting symmetry unless such an order lowers it. All this is at 0 K, for perfectly ordered crystals, without zero-point energy, spin–orbit coupling, a Hubbard U or long-range dispersion forces. Here r²SCAN relaxes each crystal first and searches its magnetic orders. HSEsol then relaxes it again on a coarser k-mesh, and its energy is corrected to the usual mesh by the change that r²SCAN shows between the two. In HSE06, where we tested it, that leaves an error of about 2 meV per atom in an insulator, and up to 20 in a metal. Where both functionals give a crystal no moments and a gap of over 0.15 eV, and r²SCAN shows that the coarser mesh displaces its structure, that is corrected in the same way.", "caveats": ["Elemental Ni's magnetic order and energy are in doubt, since its d orbitals have several states. In our tests in HSE06, a ferromagnet of lower symmetry lay 0.05 eV per atom below the cubic one that was compared.", "HSEsol keeps HSE06's screening length, which HSE06's authors chose partly by its agreement with 13 solids' measured band gaps."]}, "notes": ["HSEsol began from r²SCAN's result, and ran on a coarser k-mesh. Its energy is corrected to the usual mesh by the change that r²SCAN shows between the two, which in a metal leaves it uncertain by 5 to 20 meV per atom.", "Elemental Ni's magnetic order and energy are in doubt, since its d orbitals have several states. In our tests in HSE06, a ferromagnet of lower symmetry lay 0.05 eV per atom below the cubic one that was compared."], "caution": "Some of these results are doubtful; see the notes after them.", "structure": {"origin_choice": 2, "cell": {"a": 11.167}, "sites": [["Ti", "16c", 0, 0, 0], ["Ti", "48f", 0.4426, 0.125, 0.125], ["Ni", "32e", 0.207, 0.207, 0.207], ["O", "16d", 0.5, 0.5, 0.5]], "relaxed_in": "HSEsol", "starting_structure": "a measured one from the Crystallography Open Database", "before_relaxation": {"space_group": "Fd-3m", "origin_choice": 2, "cell": {"a": 11.328}, "sites": [["Ti", "16c", 0, 0, 0], ["Ti", "48f", 0.437, 0.125, 0.125], ["Ni", "32e", 0.209, 0.209, 0.209], ["O", "16d", 0.5, 0.5, 0.5]]}}, "values": {"volume_Å3_per_atom": 12.43, "density_g_per_cm3": 6.2, "formation_energy_eV_per_atom": -1.161, "band_gap_eV": 0.0, "magnetic_order": "ferromagnetic", "net_spin_moment_μB_per_formula_unit": 3.24, "largest_atomic_spin_moment_μB": 0.54}, "measured": ["Measured at an unlisted temperature: a = 11.328 Å (Transactions of the Metallurgical Society of AIME 227, 674, 1963; COD 1527849). The relaxed volume is 4.2% smaller. In the measured cell, the relaxed fractional coordinates put every atom within 0.07 Å of its measured place."], "notes_on_the_results": {"notes": ["Relaxed Ti₄Ni₂O: space group Fd-3m, 28 atoms in the primitive cell, 12.43 Å³ per atom, 6.20 g/cm³", "Neighbours: Ti1 has 6 Ni at 2.41 Å and 6 Ti at 2.92 Å [icosahedron]. Ti2 has 2 O at 2.08 Å (144° apart), 4 Ni (2 at 2.66 and 2 at 2.93 Å) and 10 Ti (4 at 2.88, 2 at 2.92 and 4 at 2.99 Å). Ni has 9 Ti (3 at 2.41, 3 at 2.66 and 3 at 2.93 Å) and 3 Ni at 2.59 Å. O has 6 Ti at 2.08 Å [OTi₆ octahedron].", "Formation energy: −1.161 eV per atom, from ω-Ti (space group P6/mmm, ferrimagnetic in the lowest state that our search found in HSEsol, unlike the real metal; HSEsol puts this form 27 meV per atom lower than hcp Ti), ferromagnetic fcc Ni (space group Fm-3m) and O₂ molecules.", "Magnetism: ferromagnetic, with a net moment of 3.24 μB per formula unit (μ₀M = 0.433 T). The pairs that O bridges at over 140° are Ti–O–Ti at 4.15 Å (180°). The moments within atomic spheres, whose radii are about 0.4 of each atom's shortest bond and so grow with it, are Ti2 0.47, Ni 0.54 μB. r²SCAN searched the magnetic orders from 12 collinear starts, and its best with opposed spins was then relaxed in HSEsol too. In HSEsol that lies 14.1 meV per magnetic atom above parallel spins, give or take 28 on these k-meshes, which is too little to rank them. In r²SCAN itself, the best order with opposed spins lies 6.7 meV per magnetic atom above parallel spins.", "r²SCAN had relaxed the crystal to 12.83 Å³ per atom.", "Band gap (HSEsol): none, so it is a metal. The run keeps the crystal's symmetry, so it would miss a gap that needs orbitals or charges to order."]}, "run_times": {"this_calculation": ["r²SCAN single point, 4 runs (28 atoms): from 20 s to 46 s (both of those: 32 k-points, spin-polarised) on 4 vCPUs, summing to 2.0 min.", "r²SCAN single point, 13 runs (spin-polarised): from 9 s (28 atoms, 128 k-points, light settings) to 4.5 min (56 atoms, 256 k-points) on 16 vCPUs, summing to 14 min.", "r²SCAN relaxation, 4 runs (spin-polarised, 6 steps): from 35 s to 93 s (both of those: 28 atoms, 5×5×5 k-mesh) on 16 vCPUs, summing to 5.0 min.", "r²SCAN single point, 7 runs (28 atoms, 5×5×5 k-mesh, spin-polarised, light settings): 22 s to 2.2 min each on 16 vCPUs, summing to 7.7 min.", "HSEsol single point, 3 runs (spin-polarised): from 5.0 min (28 atoms, 32 k-points) to 35 min (56 atoms, 16 k-points) on 32 vCPUs (AMD EPYC), summing to 49 min.", "PBEsol+U single point, 8 runs (spin-polarised): from 15 s (28 atoms, 2×2×2 k-mesh) to 1.9 min (56 atoms, 4 k-points) on 4 vCPUs (Intel Xeon), summing to 5.4 min.", "PBEsol+U search for the lowest filling of the orbitals (28 atoms, 2×2×2 k-mesh, spin-polarised, light settings): 68 s on 4 vCPUs (Intel Xeon).", "PBEsol+U search for the lowest filling of the orbitals (56 atoms, 4 k-points, spin-polarised, light settings): 11 min on 16 vCPUs (AMD EPYC).", "HSEsol single point, with its SCF unconverged, 2 runs (56 atoms, 16 k-points, spin-polarised): 9.8 to 34 min each on 32 vCPUs.", "HSEsol relaxation, 2 runs (spin-polarised): 15 min (28 atoms, 32 k-points, 5 steps) and 2.1 h (56 atoms, 16 k-points, 7 steps) on 32 vCPUs.", "Together these used 135 vCPU-hours."]}}